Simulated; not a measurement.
{"formula": "Gd2Zr2O7", "space_group": "Fd-3m", "property": "surface energy and band edges", "of": {"face": "(2 1 1)", "terminations": ["half a plane of O, with Gd (out of GdZr) at 0.16 Å, half a plane of O at 0.32 Å, half a plane of O at 0.92 Å and GdZrO at 1.24 Å beneath it as cut", "half a plane of O, with half a plane of O at 0.60 Å, Zr (out of GdZr) at 0.76 Å, half a plane of O at 0.92 Å and O at 1.52 Å beneath it as cut"]}, "method": {"name": "r²SCAN on a slab", "program": "dft"}, "notes": ["The cut isn't flat, but goes round some atoms.", "The cut breaks 13.1 Gd–O (2.29 to 2.54 Å) and 7.3 Zr–O (2.09 Å) bonds per nm², for the two new faces together.", "The slab's two sides differ, so its energy and stress are their means, and any pair of numbers is in the order of the terminations.", "The slab is bare and stoichiometric. A learned potential (PET-OMat, with Tb for Gd) chose its cut.", "The remaining notes are on the crystal's structure and ground state.", "The gap in r²SCAN is typically 20 to 30% too narrow, by our tests.", "r²SCAN can choose the wrong magnetic order, or give one to a crystal that really has none."], "caution": "Some of these results are doubtful; see the notes after them.", "values": {"mean_surface_energy_J_per_m2": null, "ionisation_energy_eV": null, "electron_affinity_eV": null}, "structure": {"origin_choice": 2, "cell": {"a": 10.572}, "sites": [["Gd", "16c", 0, 0, 0], ["Zr", "16d", 0.5, 0.5, 0.5], ["O", "8a", 0.125, 0.125, 0.125], ["O", "48f", 0.4122, 0.125, 0.125]], "relaxed_in": "r²SCAN", "starting_structure": "a calculated one from the Materials Project", "slab": {"atoms": 176, "thickness_A": 17.3, "surface_cell": {"a": 7.48, "b": 18.31, "gamma": 90.0}}}, "ground_state": {"method": "r²SCAN", "program": "dft", "energy_above_hull_meV_per_atom": 19, "magnetic_order": "antiferromagnetic"}, "notes_on_the_results": {"notes": ["As cut, the slab has an electric field inside, from a polar cut or from charge that passes between its sides, and it wasn't relaxed. Another termination of this face needn't have one. Such a field tilts a slab's levels, and makes its energy depend on its thickness. So its figures are unreliable, and none is given as a value.", "The remaining notes are on the crystal's structure and ground state.", "Learned potentials relaxed some other structures of this formula and put them higher, and DFT didn't calculate them, so one may still be lower."], "on_the_method": {"known_error": "None applies, since it gives no value."}}, "run_times": {"this_property": ["The learned potential PET-OMat, first guess at the structure, which DFT may not use (22 atoms): 6 s on 4 vCPUs (Intel Xeon).", "The learned potential PET-OMat, screening and relaxations of candidate slabs, 6 runs: from 16 s (at most 96 atoms) to 4.7 min (at most 200 atoms, 4 faces) on 16 vCPUs, summing to 16 min.", "r²SCAN single point, 16 runs (spin-polarised): from 23 s (22 atoms, 90 k-points) to 29 min (176 atoms, 9 k-points, cell with vacuum) on 16 vCPUs (AMD EPYC), summing to 1.9 h.", "r²SCAN single point, 6 runs (spin-polarised, cell with vacuum): from 15 min (110 atoms, 48 k-points) to 1.7 h (176 atoms, 32 k-points) on 32 vCPUs, summing to 4.7 h.", "r²SCAN single point (22 atoms, 36 k-points, spin-polarised): 27 s on 4 vCPUs (AMD EPYC).", "r²SCAN single point, 2 runs (spin-polarised): 48 s (44 atoms, 24 k-points) and 56 s (22 atoms, 704 k-points) on 16 vCPUs.", "r²SCAN single point, 2 runs (spin-polarised): 5 s (44 atoms, 72 k-points) and 5 s (66 atoms, 6 k-points, cell with vacuum) on one H100 GPU.", "r²SCAN single point, 2 runs (22 atoms, spin-polarised): 26 s (42 k-points) and 88 s (72 k-points) on 4 vCPUs.", "r²SCAN relaxation in a fixed cell, 5 runs (spin-polarised, cell with vacuum): from 3.1 min (110 atoms, 3 k-points, 8 steps) to 12 min (176 atoms, 3 k-points, 15 steps) on 16 vCPUs (AMD EPYC), summing to 39 min.", "r²SCAN relaxation in a fixed cell (132 atoms, 15 k-points, spin-polarised, cell with vacuum, 6 steps): 12 min on 32 vCPUs (AMD EPYC).", "r²SCAN single point with band energies (132 atoms, 40 k-points, bands at 17 k-points, spin-polarised, cell with vacuum): 32 min on 32 vCPUs (Intel Xeon).", "r²SCAN single point with band energies, 2 runs (22 atoms, bands at 1 k-point, spin-polarised): 14 s (16 k-points) and 17 s (3×3×3 k-mesh) on 4 vCPUs (AMD EPYC).", "r²SCAN single point with band energies, 2 runs (6 k-points, spin-polarised, cell with vacuum): 5.7 min (110 atoms, bands at 17 k-points) and 25 min (176 atoms, bands at 11 k-points) on 16 vCPUs.", "HSE06 single point (22 atoms, 16 k-points, spin-polarised): 21 s on 16 vCPUs (AMD EPYC).", "HSE06 single point (88 atoms, 6 k-points, spin-polarised, cell with vacuum): 9.4 min on 32 vCPUs (AMD EPYC).", "r²SCAN relaxation in a fixed cell (66 atoms, 6 k-points, spin-polarised, cell with vacuum, 7 steps): 8 s on one H100 GPU.", "Together these used 233 vCPU-hours and 17 s of an H100.", "These runs were for 8 cuts of its faces together."]}}